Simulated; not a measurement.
{"material": "amorphous SiO₂/largely crystalline HfO₂ with an oxide layer of 75% B and 25% Lu", "family": "dipole layers between amorphous silica and largely crystalline hafnia", "design": {"dopant": "Lu", "codopant": "B", "share": 75}, "added_cations_1e14_per_cm2": {"B": 5.44, "Lu": 1.81}, "method": "Learned potentials made this structure. NEP89 quenched the two films, and PET-MAD relaxed them, and then, with every mass set to 25 u, melted the middle of the stack at 5000 K, held it at 3200 K for 4.5 ps, cooled it to 1400 K in 9 ps and then to 100 K, and relaxed it. r²SCAN at 500 eV (PAW, Γ point, dipole correction) then relaxed it for up to 12 steps, towards 0.12 eV/Å. Atoms tagged 0 stayed where the potentials put them, and those tagged 2 moved as one body. The undoped stacks' and crystalline oxides' values were calculated beforehand in the DFT code, with the same PAW files. A threshold shift is the vacuum step of a blank, which is the same stack with a layer of HfO₂, less this stack's.", "check_against_measurements": "This method missed its check: for six elements, differences between mean shifts were 0.32 V off, where 0.25 was allowed and predicting no change gives 0.44. That supports a large change's direction, and not its size. The other quantities are unchecked. No measured shift was compared for B. No measured shift was compared for Lu.", "limits": "There is no silicon channel, gate metal or fixed charge, and the layer was put at the interface by hand. The potentials have no explicit long-range electrostatics. PET-MAD's energies favour large dipoles more than r²SCAN's do, so it probably exaggerates differences between layers. The slab's free faces can set its gap. The melt's height is fixed by an assumed volume for each oxide, which the added thickness mostly repeats.", "note": "This is one small glass. Its step scatters from glass to glass by 0.6 to 1.2 V, depending on the layer, so only the mean of many is a prediction. A state's shares are as the DFT code divides it among the atoms, and another division would give other shares.", "zero_of_the_shifts": "The blank only adds HfO₂ to HfO₂, which should shift nothing, yet its vacuum step lies 0.26 ± 0.05 V from that of the stack with no layer, for an unknown cause. So the zero of these shifts is unsure by about that much, and those from the blank were mostly more negative than the measured ones. This layer's mean shift is negative from the blank and positive from the stack with no layer, so the calculation doesn't show which way it moves a threshold.", "threshold_shift_of_all_cells_V": {"mean": -0.133, "standard_error": 0.079, "cells": 128, "mean_from_the_stack_with_no_layer": 0.132}, "r2SCAN": {"vacuum_step_hafnia_less_silica_eV": -2.449, "slab_gap_eV": 3.619, "highest_filled_state_shares": {"O": 0.94, "Si": 0.03, "Hf": 0.02, "B": 0.01, "Lu": 0.0}, "lowest_empty_state_shares": {"O": 0.4, "Si": 0.0, "Hf": 0.59, "B": 0.0, "Lu": 0.0}, "threshold_shift_V": 0.905, "largest_force_left_eV_per_angstrom": 0.11, "dopants": {"B": {"effective_coordination_number": 2.96, "oxygen_bond_angstrom": 1.37, "share_of_its_oxygens_on_Si": 0.28, "share_of_its_oxygens_on_Hf": 0.67}, "Lu": {"effective_coordination_number": 4.73, "oxygen_bond_angstrom": 2.197, "share_of_its_oxygens_on_Si": 0.12, "share_of_its_oxygens_on_Hf": 0.62}}, "Si_O_Si_bridges": 43, "oxygens_on_one_Si": 10, "O_O_bonds": 0}, "structure_from_the_learned_potentials": {"cell_angstrom": [10.5, 10.5, 29.0], "elements": "O Si Si Si O O O Si O O O O O O O Si O O Si Si O O Si O O Si O O Si O Si O Si O Si O O O Si O O O O O Si Si O O O Si O O O O Si O O Si O O O O O Si O Si O Si Si Si O O O O O Hf O Hf O O Hf Hf Hf Hf Hf O O O Hf O O O O Hf O Hf O O O O O O O O O O O O O Hf O Hf Hf O Hf Hf O O O O Hf Hf O O O Hf O O Hf O Hf Hf Hf O O O Hf O O O O Hf O O O O O B O Lu O O B O O B O O Lu B B O O B", "tags": "11101010011010101100010010001110100001111110111101101010100001010011101011112111111121212122222122121222122212212221111121112221112222112212212111111111111111111111", "positions_angstrom": [[9.423, 6.591, 13.671], [7.243, 9.184, 10.535], [3.808, 5.148, 12.388], [6.634, 8.382, 7.574], [6.785, 2.379, 12.583], [3.826, 2.789, 8.889], [8.827, 8.844, 10.444], [9.465, 2.589, 8.342], [0.504, 2.255, 7.878], [4.313, 4.636, 13.821], [4.237, 6.622, 11.864], [0.215, 10.23, 7.835], [6.337, 8.23, 11.455], [9.564, 5.928, 6.154], [7.066, 0.189, 11.124], [0.152, 10.073, 6.2], [1.021, 3.338, 11.039], [8.183, 6.426, 9.943], [8.408, 1.641, 5.905], [4.251, 2.934, 7.349], [5.741, 6.997, 7.576], [6.291, 8.793, 15.505], [5.97, 5.375, 7.497], [7.142, 5.053, 6.433], [6.364, 5.068, 11.622], [5.689, 0.572, 6.167], [8.088, 7.968, 7.03], [10.138, 7.206, 8.465], [0.321, 1.888, 10.873], [10.348, 4.176, 13.172], [7.33, 5.106, 10.259], [8.391, 1.663, 7.54], [4.508, 2.802, 10.334], [6.766, 9.087, 9.016], [2.854, 0.858, 6.212], [1.548, 0.157, 5.54], [4.211, 0.313, 5.497], [1.306, 0.884, 10.052], [9.516, 7.39, 10.005], [8.347, 4.042, 11.035], [3.968, 4.046, 11.173], [7.867, 4.372, 13.763], [2.071, 2.836, 13.403], [4.683, 4.481, 7.05], [9.318, 5.062, 14.011], [5.179, 7.763, 12.49], [5.965, 7.091, 13.73], [9.503, 2.058, 9.909], [3.076, 2.492, 6.288], [7.312, 3.905, 12.327], [2.159, 5.308, 12.491], [6.43, 4.784, 8.932], [0.027, 7.192, 11.216], [9.149, 4.119, 7.945], [6.198, 7.147, 15.31], [2.651, 0.53, 7.823], [4.272, 9.057, 12.887], [9.586, 7.378, 6.931], [9.504, 0.503, 5.506], [8.792, 3.213, 5.506], [6.974, 1.133, 5.316], [6.159, 2.624, 10.111], [6.045, 9.573, 6.661], [6.201, 1.509, 11.319], [5.433, 1.809, 7.203], [8.686, 4.574, 6.451], [0.276, 1.225, 12.381], [1.515, 1.308, 13.491], [1.284, 3.98, 12.512], [1.196, 0.878, 8.457], [8.125, 0.897, 15.089], [10.424, 8.464, 6.034], [4.545, 1.424, 11.288], [0.068, 3.823, 17.482], [1.592, 2.79, 19.989], [6.972, 1.854, 16.579], [10.168, 1.339, 21.869], [2.913, 4.385, 19.638], [4.96, 7.94, 19.986], [8.95, 5.148, 19.34], [10.257, 3.5, 19.401], [8.447, 5.38, 17.234], [10.468, 10.112, 19.738], [6.61, 9.524, 19.599], [6.668, 5.118, 23.257], [4.785, 5.302, 19.928], [4.919, 9.07, 23.622], [6.635, 5.713, 18.289], [4.919, 7.702, 22.151], [8.378, 0.095, 20.156], [3.164, 3.867, 21.671], [6.668, 6.586, 21.863], [10.171, 3.867, 21.674], [10.167, 5.116, 23.26], [3.166, 1.338, 21.866], [10.159, 6.872, 19.406], [4.915, 3.821, 23.622], [1.42, 9.066, 23.623], [3.528, 4.919, 17.79], [10.167, 6.586, 21.867], [10.33, 8.952, 18.191], [1.42, 3.82, 23.634], [1.417, 1.009, 23.684], [8.418, 1.013, 23.683], [1.534, 4.612, 15.701], [8.414, 6.264, 23.681], [6.675, 3.865, 21.674], [4.919, 1.011, 23.676], [3.0, 7.869, 17.941], [4.918, 2.452, 22.15], [6.675, 9.115, 21.668], [0.108, 8.077, 13.088], [1.417, 7.701, 22.148], [1.417, 6.263, 23.681], [8.418, 7.703, 22.149], [1.204, 8.277, 16.83], [7.635, 3.49, 17.525], [7.548, 6.423, 15.825], [7.35, 0.962, 18.36], [1.317, 8.005, 20.102], [10.168, 10.363, 23.254], [3.16, 9.093, 19.596], [1.935, 10.154, 16.682], [1.131, 5.301, 19.657], [3.17, 6.587, 21.867], [6.67, 10.367, 23.253], [10.17, 9.116, 21.667], [8.487, 7.878, 20.045], [6.46, 4.09, 19.516], [5.609, 0.196, 16.714], [1.417, 2.454, 22.158], [8.42, 2.456, 22.156], [3.167, 10.363, 23.253], [8.423, 3.821, 23.632], [10.162, 6.609, 17.442], [5.22, 2.729, 16.585], [3.167, 5.116, 23.258], [6.672, 1.338, 21.863], [9.623, 4.651, 15.589], [4.92, 6.263, 23.684], [8.421, 9.07, 23.624], [4.787, 6.581, 18.202], [3.167, 9.115, 21.666], [0.959, 1.034, 14.997], [9.265, 9.632, 13.681], [2.777, 0.334, 13.268], [2.636, 1.92, 16.504], [0.383, 4.35, 16.253], [1.892, 8.773, 12.573], [3.56, 4.055, 15.688], [0.864, 8.003, 14.988], [8.22, 2.62, 20.017], [2.968, 9.515, 12.89], [4.778, 10.409, 19.416], [4.957, 6.534, 16.17], [8.417, 1.288, 19.314], [1.88, 0.098, 19.517], [4.887, 2.778, 19.618], [4.161, 1.42, 17.962], [1.844, 0.882, 16.081], [8.707, 0.016, 14.379], [9.82, 1.409, 18.872], [6.208, 8.618, 17.831], [6.027, 9.384, 16.683]]}, "structure_after_r2SCAN": {"cell_angstrom": [10.5, 10.5, 29.0], "elements": "O Si Si Si O O O Si O O O O O O O Si O O Si Si O O Si O O Si O O Si O Si O Si O Si O O O Si O O O O O Si Si O O O Si O O O O Si O O Si O O O O O Si O Si O Si Si Si O O O O O Hf O Hf O O Hf Hf Hf Hf Hf O O O Hf O O O O Hf O Hf O O O O O O O O O O O O O Hf O Hf Hf O Hf Hf O O O O Hf Hf O O O Hf O O Hf O Hf Hf Hf O O O Hf O O O O Hf O O O O O B O Lu O O B O O B O O Lu B B O O B", "tags": "11101010011010101100010010001110100001111110111101101010100001010011101011112111111121212122222122121222122212212221111121112221112222112212212111111111111111111111", "positions_angstrom": [[9.411, 6.634, 13.585], [7.246, 9.186, 10.53], [3.796, 5.173, 12.31], [6.634, 8.382, 7.574], [6.758, 2.396, 12.575], [3.826, 2.789, 8.889], [8.832, 8.823, 10.498], [9.465, 2.589, 8.342], [0.504, 2.255, 7.878], [4.327, 4.697, 13.743], [4.192, 6.646, 11.757], [0.215, 10.23, 7.835], [6.311, 8.221, 11.396], [9.564, 5.928, 6.154], [7.063, 0.18, 11.151], [0.152, 10.073, 6.2], [1.02, 3.337, 11.001], [8.174, 6.434, 9.931], [8.408, 1.641, 5.905], [4.251, 2.934, 7.349], [5.741, 6.997, 7.576], [6.267, 8.914, 15.363], [5.97, 5.375, 7.497], [7.142, 5.053, 6.433], [6.343, 5.083, 11.599], [5.689, 0.572, 6.167], [8.088, 7.968, 7.03], [10.138, 7.206, 8.465], [0.308, 1.893, 10.855], [10.329, 4.19, 13.114], [7.324, 5.116, 10.248], [8.391, 1.663, 7.54], [4.514, 2.787, 10.323], [6.766, 9.087, 9.016], [2.854, 0.858, 6.212], [1.548, 0.157, 5.54], [4.211, 0.313, 5.497], [1.293, 0.878, 10.053], [9.517, 7.377, 9.991], [8.332, 4.046, 11.021], [3.967, 4.041, 11.138], [7.849, 4.402, 13.729], [2.066, 2.864, 13.369], [4.683, 4.481, 7.05], [9.303, 5.105, 13.922], [5.126, 7.784, 12.397], [5.904, 7.124, 13.642], [9.486, 2.06, 9.907], [3.076, 2.492, 6.288], [7.284, 3.92, 12.301], [2.149, 5.32, 12.426], [6.43, 4.784, 8.932], [0.057, 7.139, 11.168], [9.149, 4.119, 7.945], [6.16, 7.267, 15.203], [2.651, 0.53, 7.823], [4.226, 9.079, 12.795], [9.586, 7.378, 6.931], [9.504, 0.503, 5.506], [8.792, 3.213, 5.506], [6.974, 1.133, 5.316], [6.161, 2.598, 10.096], [6.045, 9.573, 6.661], [6.192, 1.5, 11.317], [5.433, 1.809, 7.203], [8.686, 4.574, 6.451], [0.257, 1.252, 12.372], [1.502, 1.339, 13.462], [1.274, 3.996, 12.464], [1.196, 0.878, 8.457], [8.166, 0.958, 15.041], [10.424, 8.464, 6.034], [4.538, 1.42, 11.29], [0.083, 3.972, 17.398], [1.544, 2.965, 19.876], [6.978, 1.997, 16.45], [10.118, 1.537, 21.741], [2.855, 4.554, 19.51], [4.912, 8.104, 19.868], [8.907, 5.307, 19.222], [10.207, 3.65, 19.283], [8.408, 5.53, 17.114], [10.415, 10.273, 19.587], [6.595, 9.676, 19.463], [6.618, 5.316, 23.129], [4.73, 5.459, 19.811], [4.869, 9.268, 23.494], [6.599, 5.856, 18.176], [4.869, 7.9, 22.024], [8.333, 0.274, 20.049], [3.113, 4.065, 21.544], [6.617, 6.783, 21.735], [10.121, 4.065, 21.547], [10.117, 5.314, 23.132], [3.115, 1.536, 21.738], [10.116, 7.024, 19.294], [4.864, 4.018, 23.494], [1.37, 9.264, 23.495], [3.492, 5.036, 17.666], [10.116, 6.784, 21.739], [10.29, 9.136, 18.03], [1.369, 4.018, 23.506], [1.366, 1.207, 23.556], [8.367, 1.211, 23.555], [1.504, 4.705, 15.566], [8.364, 6.462, 23.553], [6.624, 4.063, 21.546], [4.868, 1.209, 23.548], [2.958, 7.975, 17.856], [4.868, 2.65, 22.023], [6.625, 9.313, 21.54], [0.085, 8.127, 12.976], [1.367, 7.899, 22.021], [1.366, 6.461, 23.553], [8.368, 7.901, 22.021], [1.183, 8.382, 16.715], [7.64, 3.629, 17.41], [7.518, 6.56, 15.713], [7.295, 1.127, 18.245], [1.255, 8.187, 19.975], [10.117, 10.561, 23.127], [3.108, 9.265, 19.462], [1.998, 10.242, 16.634], [1.086, 5.485, 19.552], [3.119, 6.785, 21.739], [6.62, 10.564, 23.125], [10.12, 9.314, 21.54], [8.434, 8.062, 19.908], [6.428, 4.249, 19.394], [5.608, 0.339, 16.563], [1.367, 2.652, 22.03], [8.369, 2.654, 22.028], [3.116, 10.561, 23.125], [8.372, 4.019, 23.505], [10.136, 6.761, 17.335], [5.234, 2.874, 16.476], [3.116, 5.313, 23.13], [6.621, 1.535, 21.736], [9.598, 4.75, 15.514], [4.869, 6.461, 23.556], [8.371, 9.268, 23.497], [4.744, 6.728, 18.09], [3.117, 9.313, 21.538], [0.945, 1.084, 14.97], [9.237, 9.663, 13.62], [2.76, 0.36, 13.246], [2.631, 2.028, 16.42], [0.365, 4.464, 16.151], [1.843, 8.856, 12.445], [3.527, 4.116, 15.586], [0.875, 8.083, 14.878], [8.165, 2.786, 19.897], [2.934, 9.557, 12.801], [4.742, 10.551, 19.28], [4.924, 6.695, 16.084], [8.366, 1.456, 19.2], [1.824, 0.266, 19.432], [4.867, 2.929, 19.526], [4.188, 1.568, 17.852], [1.856, 0.962, 16.028], [8.708, 0.064, 14.318], [9.761, 1.579, 18.738], [6.168, 8.767, 17.696], [6.006, 9.521, 16.537]]}, "run_times": ["melt and quench of 2 cells with the learned potential PET-MAD, 64 runs (164 atoms): 1,990 to 3,538 s each on 4 vCPUs (AMD EPYC, Intel Xeon).", "r²SCAN relaxation, 128 runs (164 atoms): 103 to 1,039 s each on 16 vCPUs (AMD EPYC, Intel Xeon).", "HSE06 single point, 4 runs (164 atoms): 439 to 869 s each on 16 vCPUs (AMD EPYC, Intel Xeon)."]}